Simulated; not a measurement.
{"formula": "TiNb2V", "space_group": "P4/mmm", "property": "relaxed structure and formation energy", "method": {"name": "r²SCAN", "program": "dft", "known_error": "On magnetic metals in our tests, it missed measured formation enthalpies by 0.08 eV per atom and volumes by 2% on average. Its competing phases and elements may have used any of our builds. Put on one zero, their energies agreed within 0.13 meV per atom in nine of ten, but about one magnetic run in fifty ended in another state."}, "notes": ["A learned potential took the relaxation's first steps, and DFT finished it. No distortion of lower symmetry was looked for, except any that an order of spins or orbitals brings, so the crystal may be unstable against one.", "The hull is built from a list of measured and predicted phases of these elements, in the same method. Most of those were relaxed by a learned potential and then loosely by DFT, which in a few left the potential's cell as it was.", "In our tests the cohesive energies of 22 transition metals missed by 0.4 eV per atom on average, and a compound carries its elements' errors in proportion.", "The states at the Fermi level are averaged over about 0.1 eV.", "The formation energy is relative to ω-Ti (lower in r²SCAN than its usual form), bcc Nb and bcc V.", "Our list of phases has no other structure of this formula, so none was compared.", "r²SCAN can give a metal moments that are too large, or that the real one lacks, and can choose the wrong order."], "values": {"formation_energy_eV_per_atom": 0.049, "energy_above_hull_meV_per_atom": 73, "cohesive_energy_eV_per_atom": 5.51, "band_gap_eV": 0.0, "states_at_fermi_level_per_eV_per_atom": 1.2, "unenhanced_sommerfeld_coefficient_mJ_per_K2_per_mol_of_atoms": 2.83, "density_g_per_cm3": 6.99, "volume_Å3_per_atom": 16.9, "magnetic_order": "antiferromagnetic", "kind_of_order_is_decided_in_this_method": true, "net_moment_μB_per_formula_unit": 0.0, "dimensions_of_bonding": 3, "is_polar": false, "nearest_neighbours_Å": {"Nb–V": 2.75, "Ti–Nb": 2.85}, "neighbours": {"Ti": "8 Nb at 2.85 Å, 4 Ti at 3.22 Å and 2 V at 3.26 Å", "Nb": "4 V at 2.75 Å, 4 Ti at 2.85 Å and 6 Nb (1 at 3.09, 4 at 3.22 and 1 at 3.43 Å)", "V": "8 Nb at 2.75 Å, 4 V at 3.22 Å and 2 Ti at 3.26 Å"}, "lowest_mixture_of_other_formulas": [{"formula": "NbV2", "space_group": "P6_3/mmc", "share_of_atoms": 0.375, "formation_energy_eV_per_atom": -0.063, "structure_is_by_analogy": true}, {"formula": "Nb", "share_of_atoms": 0.375}, {"formula": "Ti", "share_of_atoms": 0.25}], "energy_above_that_mixture_meV_per_atom": 73}, "structure": {"cell": {"a": 3.219, "c": 6.524}, "sites": [["Ti", "1a", 0, 0, 0], ["Nb", "2h", 0.5, 0.5, 0.2632], ["V", "1b", 0, 0, 0.5]], "relaxed_in": "r²SCAN", "before_relaxation": {"source": "a calculated one from the Alexandria database", "space_group": "P4/mmm", "cell": {"a": 3.184, "c": 6.622}, "sites": [["Ti", "1a", 0, 0, 0], ["Nb", "2h", 0.5, 0.5, 0.2663], ["V", "1b", 0, 0, 0.5]]}}, "run_times": {"relaxation_and_ground_state": ["The learned potential PET-OMat, first guess at the structure, which DFT may not use (4 atoms): 8 s on 4 vCPUs (AMD EPYC).", "r²SCAN single point, 19 runs: from 5 s (4 atoms, 128 k-points, spin-polarised) to 27 s (8 atoms, 640 k-points, spin-polarised) on 4 vCPUs, summing to 4.5 min.", "r²SCAN single point (16 atoms, 128 k-points, spin-polarised, light settings): 15 s on 16 vCPUs (AMD EPYC).", "r²SCAN relaxation, 2 runs (4 atoms, spin-polarised): 19 s (576 k-points, 5 steps) and 20 s (512 k-points, 6 steps) on 4 vCPUs (Intel Xeon).", "r²SCAN relaxation, 3 runs (spin-polarised): from 12 s (8 atoms, 294 k-points, 6 steps) to 18 s (4 atoms, 3,150 k-points, 5 steps) on 16 vCPUs (AMD EPYC), summing to 45 s.", "r²SCAN single point with band energies (8 atoms, 640 k-points, bands at 157 k-points, spin-polarised): 16 s on 16 vCPUs (AMD EPYC).", "Together these used 42 vCPU-minutes."]}}